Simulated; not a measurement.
{"step": "HCOOH* → HCOO* + H*", "face": "Mo(321)", "about": "Part of a network of reactions for the thermal atomic layer deposition of Mo on itself. The slab was cut from the crystal at rev-vdW-DF2's lattice (a = 3.149 Å), and is 8.2 Å thick, with its lowest 45% of atoms held. It has narrow (110) terraces, between close-packed steps. In rev-vdW-DF2's tests of this slab with Cl, CO and an adatom, a finer k-mesh than the energies' moved an energy of adsorption by up to 0.02 eV (0.9%), a wider cell (where the site was the same) by 0.010 eV (0.5%), and more held layers by 0.007 eV (0.4%), where the percentages are of those energies' mean size.", "method": "Plane-wave PAW DFT in our DFT code. rev-vdW-DF2 made the structures and vibrations, from starts that learned potentials proposed, and r²SCAN+rVV10, optB88-vdW and RPBE are single points on those structures. optB88-vdW is close kin to rev-vdW-DF2, so their agreement shows little, and RPBE has no dispersion, so it binds large fragments too weakly. A star marks what is adsorbed. Each fragment is alone in its cell on a clean face, where a film that grows is crowded and rough. Energies are electronic, with no zero-point energy unless they say so. The slab is Mo66, with its lowest 30 atoms held, in a cell of 1.11 nm² by 25 Å, with a dipole correction. Its k-mesh is 2×2 shifted for structures and 3×3 for energies, which are extrapolated from a Gaussian smearing of 0.2 eV. Each energy had a search for lower electronic states. rev-vdW-DF2's also tested for a magnet, and the other methods have spin only where it found one. Wavenumbers are with the slab held still, so by the reduced mass the stretch of a bond to one of its atoms is too low, by up to about half where that atom is much the lighter. Reactants and products are each at their lowest found, and apart, from runs that aren't among those timed here. Free molecules and solids were relaxed in rev-vdW-DF2 too, in cells and meshes of their own, and each method has one cutoff for them and the slab. Atoms count as bonded within 1.22 times the sum of their covalent radii plus 0.1 Å, and hollows of different stacking aren't told apart.", "search": "The learned potential PET-MAD began 18 scans and 40 guesses with the bonds half made, and refined the lowest, which it also tried at 24 other places. Another learned potential climbed from 32 copies of the lowest tops. DFT tried 4 of the lowest paths, and a lower one may exist. Moves between sites and conformers are taken to be faster than the step. One calculator jumped between all these structures, which is the likely cause of any warning on its trajectory's energy.", "known_errors": ["Against 15 barriers of small molecules on Ru, Rh, Ir and NiAl, derived from measurements (three are those of functionals that match molecular beams, one of them RPBE), the mean absolute error was 0.41 eV (46% of the mean size) in rev-vdW-DF2, 0.50 (55%) in r²SCAN+rVV10, 0.35 (39%) in optB88-vdW and 0.16 (18%) in RPBE. On average rev-vdW-DF2 put the 7 from the gas 0.56 eV (77%) too low, the 5 splittings on the surface 0.29 eV (31%) too low and the 3 recombinations 0.28 eV (22%) too high. In rev-vdW-DF2, 29 differences between them of over 0.2 eV (0.87 on average) were 58% off, and 86% had the right sign. So rev-vdW-DF2 missed our pass mark (0.2 eV and 25%, with differences under 50% off and 85% right in sign). RPBE met it. Trends between faces are barely tested. No measured case had a halogen, a precursor or a large ligand, or was on Mo or a silicide.", "A random 162 steps were searched again on PET-MAD alone, about three times as hard and from another seed. In rev-vdW-DF2 its top was over 0.1 eV lower (about 14% of a typical barrier) in 24, and that much higher in 11. Only 10 of the lower ones were converged saddles that lead to the products, and those were at most 0.5 eV lower.", "As a test of the program alone, VASP made r²SCAN+rVV10 single points on the same structures for 1099 steps of smaller fragments without spin. Its barriers differed from our DFT code's by a mean 0.004 eV (0.6% of their mean size), and by at most 0.03."], "outcome": "The top is a saddle that was converged on DFT's forces, with a negative curvature along its mode. DFT relaxations from its two sides gave the structures before and after it. Those could stop at 0.05 eV/Å, so either may be a shelf and no true minimum.", "top_above_the_reactants_eV": {"rev-vdW-DF2": 0.6, "r²SCAN+rVV10": 0.63, "optB88-vdW": 0.69, "RPBE": 1.07, "range": "0.47 eV, 63% of their mean size (0.09 eV without RPBE)"}, "top_above_the_free_molecule_eV": {"rev-vdW-DF2": -1.16, "r²SCAN+rVV10": -1.42, "optB88-vdW": -1.07, "RPBE": 0.0, "range": "1.42 eV, 156% of their mean size (0.35 eV without RPBE)", "signs": "too near zero to tell"}, "reaction_energy_eV": {"rev-vdW-DF2": -1.4, "r²SCAN+rVV10": -1.49, "optB88-vdW": -1.49, "RPBE": -1.48, "range": "0.09 eV, 6% of their mean size (0.09 eV without RPBE)", "signs": "agree"}, "rates": {"about": "By transition-state theory, at kT/h over the highest in free energy of the top and the two sides, with no tunnelling, diffusion or count of equivalent paths. Where two fragments meet, a constant is per site, and is to be multiplied by both coverages. The adsorbate's atoms vibrate harmonically on a rigid slab, with imaginary modes and those under 50 cm⁻¹ raised to that, which understates the entropy of what is loosely bound.", "°C": [200, 300, 400], "forward": {"rev-vdW-DF2_zero_point_change_to_the_top_eV": -0.21, "rev-vdW-DF2_prefactor_over_the_top_at_300_°C_per_s": "2.8e+12", "log10_rate_constant_per_s": {"rev-vdW-DF2": [8.2, 9.0, 9.5], "r²SCAN+rVV10": [7.9, 8.7, 9.3], "optB88-vdW": [7.3, 8.2, 8.9], "RPBE": [3.2, 4.9, 6.0], "range": [5.0, 4.1, 3.5], "range_without_RPBE": [0.9, 0.8, 0.6]}}, "backward": {"rev-vdW-DF2_zero_point_change_to_the_top_eV": -0.11, "rev-vdW-DF2_prefactor_over_the_top_at_300_°C_per_s": "1.6e+12", "log10_rate_constant_per_s": {"rev-vdW-DF2": [-8.0, -4.4, -1.9], "r²SCAN+rVV10": [-9.2, -5.4, -2.8], "optB88-vdW": [-9.8, -5.9, -3.2], "RPBE": [-13.8, -9.2, -6.0], "range": [5.8, 4.8, 4.1], "range_without_RPBE": [1.8, 1.5, 1.3]}}, "from_the_gas": {"about": "Of an ideal gas that is trapped at every collision, and then either leaves or takes this step, on 15 sites a nm².", "collisions_per_site_and_s_at_10_Pa": [12000.0, 11000.0, 10000.0], "log10_chance_per_collision": {"rev-vdW-DF2": [0.0, 0.0, 0.0], "r²SCAN+rVV10": [0.0, 0.0, 0.0], "optB88-vdW": [0.0, 0.0, 0.0], "RPBE": [-3.1, -3.3, -3.4], "range": [3.1, 3.3, 3.4], "range_without_RPBE": [0.0, 0.0, 0.0]}}}, "in_rev-vdW-DF2": {"apart": {"HCOOH*": "O to 1 Mo (×2); C to 2 Mo", "H*": "H to 2 Mo", "HCOO*": "O to 1 Mo (×2)"}, "along_the_path": {"before": {"eV_against_the_top_on_the_structures_mesh": -0.4, "parting_O4–H5_Å": 0.99, "bonded": "O to 2 Mo; C to 1 Mo; O to 1 Mo"}, "top": {"eV_against_the_top_on_the_structures_mesh": 0.0, "parting_O4–H5_Å": 1.28, "bonded": "O to 3 Mo; C to 2 Mo; O to 1 Mo; H to 1 Mo"}, "after": {"eV_against_the_top_on_the_structures_mesh": -1.19, "parting_O4–H5_Å": 2.35, "bonded": "O to 3 Mo; C to 3 Mo; O to 1 Mo; H to 3 Mo"}}, "at_the_top": {"bonds_to_the_slab_Å": {"O1–Mo(s)": [2.14, 2.21, 2.3], "C2–Mo(s)": [2.38, 2.47], "O4–Mo(s)": [2.28], "H5–Mo(s)": [2.06]}, "own_bonds_Å": {"O1–C2": 1.44, "C2–H3": 1.11, "C2–O4": 1.36}, "bader_charge_e": -1.26, "bader_charges_e": {"O1": -1.1, "C2": 0.67, "H3": 0.05, "O4": -1.02, "H5": 0.13}, "work_function_eV": {"clean": 4.45, "with_it": 4.44}, "d_band_centre_of_the_bonded_atoms_when_clean_eV": -0.18, "largest_move_of_a_slab_atom_Å": 0.18, "wavenumbers_cm-1": "1369i 150 190 248 289 336 409 569 668 778 1043 1094 1157 1224 2835", "structure_Å": "O1 0.00 0.00 0.75; C2 0.88 1.14 0.83; H3 1.78 0.82 1.42; O4 0.32 2.26 1.35; H5 -0.53 2.72 0.51; Mo(s) 0.19 0.56 -1.47; Mo(s) -2.01 -0.16 0.03; Mo(s) 0.25 -2.07 0.01; Mo(s) 1.13 2.97 -0.66"}}, "notes": ["No barrier was sought between the gas and its adsorbed state."], "run_times": ["a search for a fragment's poses with the learned potential PET-MAD (71 atoms): 361 s on 16 vCPUs (Intel Xeon).", "a search for a step's saddles with the learned potential PET-MAD (71 atoms): 892 s on 16 vCPUs (Intel Xeon).", "rev-vdW-DF2 search for a saddle and its ends in our DFT code, with the learned potential PET-MAD choosing the steps, 2 runs (71 atoms): 591 to 1,814 s each on 16 vCPUs (Intel Xeon).", "rev-vdW-DF2 relaxation of a slab in our DFT code (66 atoms): 29 s on 16 vCPUs (AMD EPYC).", "rev-vdW-DF2 single point on a slab in our DFT code, with a search for lower electronic states, 3 runs (66 to 71 atoms): 16 to 1,219 s each on 16 vCPUs (AMD EPYC, Intel Xeon).", "r²SCAN+rVV10 single point on a slab in our DFT code, with a search for lower electronic states, 2 runs (66 to 71 atoms): 117 to 220 s each on 16 vCPUs (AMD EPYC, Intel Xeon).", "optB88-vdW single point on a slab in our DFT code, with a search for lower electronic states, 2 runs (66 to 71 atoms): 36 to 270 s each on 16 vCPUs (AMD EPYC, Intel Xeon).", "RPBE single point on a slab in our DFT code, with a search for lower electronic states, 2 runs (66 to 71 atoms): 34 to 40 s each on 16 vCPUs (AMD EPYC).", "searches for saddles and their ends with a learned potential, and not DFT (71 atoms): 21 s on one shared H100.", "rev-vdW-DF2 force constants of an adsorbate by finite differences in our DFT code (71 atoms): 489 s on 16 vCPUs (AMD EPYC)."]}